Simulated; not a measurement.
{"formula": "Co2PdSn4Se12", "space_group": "C2/m", "property": "relaxed structure and formation energy", "method": {"name": "r²SCAN+rVV10", "program": "dft", "known_error": "On layered crystals in our tests, it missed measured formation enthalpies by 0.08 eV per atom and volumes by 1.9% on average. Its competing phases and elements may have used any of our builds. Put on one zero, their energies agreed within 0.13 meV per atom in nine of ten, but about one magnetic run in fifty ended in another state."}, "notes": ["DFT took every step of the relaxation. No distortion of lower symmetry was looked for, except any that an order of spins or orbitals brings, so the crystal may be unstable against one.", "The values with spin–orbit coupling rest on a further run, with no atom moved and the spins started along c. All the others leave it out.", "The hull is built from a list of measured and predicted phases of these elements, in the same method. Most of those were relaxed by a learned potential and then loosely by DFT, which in a few left the potential's cell as it was.", "In our tests the cohesive energies of 22 transition metals missed by 0.4 eV per atom on average, and a compound carries its elements' errors in proportion.", "A label such as Sn1 counts that element's sites, in the structure's order.", "Our list of phases has no other structure of this formula, so none was compared.", "Its gap is called direct or indirect in the zone of the magnetic cell, which is twice as large as the crystal's primitive cell and folds its bands.", "r²SCAN+rVV10 can choose the wrong magnetic order, or give one to a crystal that really has none."], "caution": "Some of these results are doubtful; see the notes after them.", "values": {"formation_energy_eV_per_atom": -0.304, "energy_above_hull_meV_per_atom": 118, "cohesive_energy_eV_per_atom": 3.5, "band_gap_eV": 0.12, "gap_is_direct": false, "least_direct_gap_eV": 0.3, "density_g_per_cm3": 5.88, "volume_Å3_per_atom": 24.49, "magnetic_order": "antiferromagnetic", "kind_of_order_is_decided_in_this_method": false, "net_moment_μB_per_formula_unit": 0.0, "formation_energy_with_spin_orbit_eV_per_atom": -0.301, "band_gap_with_spin_orbit_eV": 0.09, "dimensions_of_bonding": 2, "is_polar": false, "nearest_neighbours_Å": {"Co–Se": 2.31, "Pd–Se": 2.49, "Sn–Se": 2.54}, "neighbours": {"Co": "5 Se (1 at 2.31, 2 at 2.39 and 2 at 2.45 Å) [CoSe₅ square pyramid]", "Pd": "4 Se (2 at 2.49 and 2 at 2.52 Å) [PdSe₄ square, angles 87 to 93°]", "Sn1": "6 Se (4 at 2.69, 1 at 2.72 and 1 at 2.73 Å) [SnSe₆ octahedron, angles 80 to 96°]", "Sn2": "5 Se (1 at 2.54, 2 at 2.65 and 2 at 2.68 Å) [SnSe₅ square pyramid]", "Se1": "1 Co at 2.31 Å and 2 Sn at 2.69 Å", "Se2 and Se3": "1 Pd at 2.49 to 2.52 Å and 2 Sn at 2.65 to 2.68 Å", "Se4 and Se6": "2 Co at 2.39 to 2.45 Å and 1 Sn at 2.54 to 2.73 Å", "Se5": "3 Sn (2 at 2.69 and 1 at 2.72 Å)"}, "shortest_distances_of_other_pairs_Å": {"Pd–Sn": 3.26, "Co–Sn": 3.62, "Co–Co": 3.7, "Pd–Pd": 3.7, "Sn–Sn": 3.7}, "lowest_mixture_of_other_formulas": [{"formula": "SnSe2", "space_group": "P-3m1", "share_of_atoms": 0.553, "formation_energy_eV_per_atom": -0.443, "structure_is_from": "the Materials Project"}, {"formula": "CoSe2", "space_group": "Pnnm", "share_of_atoms": 0.316, "formation_energy_eV_per_atom": -0.363, "structure_is_from": "the Materials Project"}, {"formula": "PdSnSe", "space_group": "Pca2_1", "share_of_atoms": 0.079, "formation_energy_eV_per_atom": -0.544, "structure_is_from": "our own calculations"}, {"formula": "PdSe", "space_group": "P4_2/m", "share_of_atoms": 0.053, "formation_energy_eV_per_atom": -0.378, "structure_is_from": "the Materials Project"}], "energy_above_that_mixture_meV_per_atom": 118}, "structure": {"cell": {"a": 12.328, "b": 3.697, "c": 20.882, "beta": 102.02}, "sites": [["Co", "4i", 0.0726, 0, 0.2722], ["Pd", "2a", 0, 0, 0], ["Sn", "4i", 0.3078, 0, 0.5791], ["Sn", "4i", 0.4672, 0, 0.1233], ["Se", "4i", 0.0368, 0, 0.3764], ["Se", "4i", 0.1206, 0, 0.1137], ["Se", "4i", 0.1611, 0, 0.9454], ["Se", "4i", 0.3018, 0, 0.7089], ["Se", "4i", 0.3523, 0, 0.457], ["Se", "4i", 0.4416, 0, 0.2411]], "relaxed_in": "r²SCAN+rVV10", "before_relaxation": {"source": "a calculated one from the Open Quantum Materials Database", "space_group": "C2/m", "cell": {"a": 12.815, "b": 3.732, "c": 21.79, "beta": 102.81}, "sites": [["Co", "4i", 0.0671, 0, 0.2755], ["Pd", "2a", 0, 0, 0], ["Sn", "4i", 0.3136, 0, 0.5753], ["Sn", "4i", 0.4732, 0, 0.1216], ["Se", "4i", 0.0333, 0, 0.3748], ["Se", "4i", 0.1204, 0, 0.109], ["Se", "4i", 0.1542, 0, 0.9462], ["Se", "4i", 0.3168, 0, 0.7031], ["Se", "4i", 0.3472, 0, 0.4564], ["Se", "4i", 0.4446, 0, 0.2367]]}}, "notes_on_the_results": {"notes": ["Through its 5 Se, Co shares edges with 2 Co and 2 Sn, and corners with 2 Sn. Through its 4 Se, Pd shares edges with 4 Sn. Through its 6 Se, Sn1 shares edges with 2 Co and 4 Sn. Through its 5 Se, Sn2 shares edges with 2 Pd and 2 Sn, and corners with 2 Co.", "The strongest bonds, judged by their lengths, form layers, and the shortest contact between those is Se–Se at 3.37 Å.", "The formation energy is relative to ferromagnetic fcc Co (lower in r²SCAN+rVV10 than its usual form), fcc Pd (ferromagnetic in r²SCAN+rVV10, unlike the real metal; the moments lower that metal by about 10 meV per Pd atom), grey Sn and trigonal Se.", "The magnetic order is undecided, since the lowest states are too close to rank with confidence.", "Spin–orbit coupling changes the gap by at most a third, and on average narrows the direct gaps by under a third of the least one, so the bands are taken not to be inverted by it. Its band edges weren't searched for again with spin–orbit coupling, so its gap with that may be too wide.", "In r²SCAN+rVV10, a gap as narrow as this crystal's is often half the real one, or less."]}, "run_times": {"relaxation_and_ground_state": ["The learned potential PET-OMat, first guess at the structure, which DFT may not use (19 atoms): 13 s on 4 vCPUs (AMD EPYC).", "r²SCAN+rVV10 single point, 30 runs: from 8 s (19 atoms, 90 k-points, light settings) to 2.4 min (38 atoms, 45 k-points, spin-polarised, light settings) on 16 vCPUs, summing to 28 min.", "r²SCAN+rVV10 relaxation, 17 runs: from 20 s (19 atoms, 216 k-points, 2 steps) to 15 min (38 atoms, 50 k-points, spin-polarised, 13 steps) on 16 vCPUs, summing to 64 min.", "r²SCAN+rVV10 single point with band energies, 5 runs (38 atoms, spin-polarised): from 61 s (16 k-points, bands at 15 k-points) to 7.2 min (50 k-points, bands at 52 k-points) on 16 vCPUs, summing to 17 min.", "r²SCAN+rVV10+SOC single point with band energies (38 atoms, 16 k-points, bands at 15 k-points): 9.5 min on 16 vCPUs (Intel Xeon).", "Together these used 32 vCPU-hours."]}}